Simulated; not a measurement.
{"formula": "CaSi2O5", "space_group": "P-1", "property": "vacancy", "of": {"defect": "O vacancy", "site": ["O", "2i", 0.0696, 0.199, 0.387], "charge": 0}, "method": {"name": "r²SCAN supercell, relaxed in a fixed cell", "program": "dft", "known_error": "In 25 pure metals the vacancy's energy was 0.3 eV from the measured one on average and up to 1.1 eV off, and O's in twelve oxides 0.8 eV and up to 1.9; no alloy or metallic compound was checked, and of magnetic compounds only two oxides, whose O vacancies were 0.3 and 0.9 eV too high."}, "notes": ["It is in a supercell of 128 atoms that repeats every 10.4 Å.", "In the compound the chemical potential of O is at most its element's, and wherever it is lower, the vacancy costs less by as much.", "Only the neutral defect was calculated, though in a crystal with a gap a charged one may cost less.", "An element's sites are numbered in the order in which the structure lists them.", "The remaining notes are on the crystal's structure and ground state.", "The measured crystal that matches it was made under high pressure, and may be only metastable at normal pressure.", "The gap in r²SCAN is typically 20 to 30% too narrow, by our tests."], "values": {"formation_energy_with_its_atom_put_in_its_element_eV": 5.94, "the_same_with_no_atom_moved_eV": 6.22, "element_as": "O₂ molecules", "change_of_net_moment_muB": 0.0}, "structure": {"cell": {"a": 6.52, "b": 7.243, "c": 7.55, "alpha": 69.52, "beta": 81.62, "gamma": 84.79}, "sites": [["Ca", "2i", 0.113, 0.5291, 0.2134], ["Ca", "2i", 0.318, 0.9587, 0.3202], ["Si", "1a", 0, 0, 0], ["Si", "1h", 0.5, 0.5, 0.5], ["Si", "2i", 0.1581, 0.1841, 0.5785], ["Si", "2i", 0.3, 0.7468, 0.778], ["Si", "2i", 0.3739, 0.3015, 0.93], ["O", "2i", 0.025, 0.8477, 0.2417], ["O", "2i", 0.0696, 0.199, 0.387], ["O", "2i", 0.1204, 0.8054, 0.9339], ["O", "2i", 0.2167, 0.496, 0.9002], ["O", "2i", 0.2496, 0.3998, 0.5386], ["O", "2i", 0.2537, 0.1002, 0.9853], ["O", "2i", 0.3263, 0.9985, 0.6338], ["O", "2i", 0.3846, 0.6893, 0.5809], ["O", "2i", 0.4499, 0.6573, 0.2554], ["O", "2i", 0.4779, 0.2761, 0.1231]], "relaxed_in": "r²SCAN", "starting_structure": "a measured one from the Crystallography Open Database"}, "ground_state": {"method": "r²SCAN", "program": "dft", "energy_above_hull_meV_per_atom": 62, "magnetic_order": "none"}, "notes_on_the_results": {"notes": ["Of the sites that DFT relaxed, the cheapest is O2.", "Relaxing moves the nearest atom, Si, by 0.17 Å inwards.", "The crystal's gap in r²SCAN is 5.86 eV, and the vacancy leaves 2.0 electrons in it, about 1.9 eV above the valence band.", "A learned potential (PET-OMat) gave DFT its first guesses, and found no other low minimum by pushing the atoms around this vacancy. Also relaxed: O6, 0.15 eV higher (its largest move is Si's 0.19 Å and its highest filled level lies about 1.8 eV above the valence band); O4, 0.26 eV higher (its largest move is Si's 0.24 Å and its highest filled level lies about 1.6 eV above the valence band); O7, 0.28 eV higher (its largest move is Si's 0.25 Å and its highest filled level lies about 1.4 eV above the valence band); O5, 0.31 eV higher; O10, 0.32 eV higher; O9, 0.39 eV higher; O1, 0.41 eV higher; O3, 0.59 eV higher; O8, 0.60 eV higher."]}, "run_times": {"this_property": ["The learned potential PET-OMat, relaxations of a supercell with a vacancy (127 atoms, 10 defect positions): 2.9 min on 16 vCPUs (Intel Xeon).", "r²SCAN relaxation in a fixed cell, 13 runs (6 k-points): from 48 s (127 atoms, 6 steps) to 1.7 min (127 atoms, 8 steps) on 16 vCPUs (AMD EPYC), summing to 14 min.", "r²SCAN single point, 37 runs: from 12 s (32 atoms, 48 k-points) to 2.0 min (127 atoms, 6 k-points, spin-polarised) on 16 vCPUs (AMD EPYC), summing to 38 min.", "r²SCAN single point (32 atoms, 24 k-points): 15 s on 4 vCPUs (AMD EPYC).", "Together these used 15 vCPU-hours.", "Its runs, timed or not, include those on the perfect crystal, but not any shared ones behind its element's energy."]}}